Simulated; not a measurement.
{"material": "amorphous SiO₂/largely crystalline HfO₂ with an oxide layer of 75% Y and 25% Sc", "family": "dipole layers between amorphous silica and largely crystalline hafnia", "design": {"dopant": "Y", "codopant": "Sc", "share": 25}, "added_cations_1e14_per_cm2": {"Sc": 1.81, "Y": 5.44}, "method": "Learned potentials made this structure. NEP89 quenched the two films, and PET-MAD relaxed them, and then, with every mass set to 25 u, melted the middle of the stack at 5000 K, held it at 3200 K for 4.5 ps, cooled it to 1400 K in 9 ps and then to 100 K, and relaxed it. r²SCAN at 500 eV (PAW, Γ point, dipole correction) then relaxed it for up to 12 steps, towards 0.12 eV/Å. Atoms tagged 0 stayed where the potentials put them, and those tagged 2 moved as one body. The undoped stacks' and crystalline oxides' values were calculated beforehand in the DFT code, with the same PAW files. A threshold shift is the vacuum step of a blank, which is the same stack with a layer of HfO₂, less this stack's.", "check_against_measurements": "This method missed its check: for six elements, differences between mean shifts were 0.32 V off, where 0.25 was allowed and predicting no change gives 0.44. That supports a large change's direction, and not its size. The other quantities are unchecked. Measured with Sc alone, in other stacks: −0.05 V for a whole film of its oxide, with fixed charge taken out (Adachi et al., ECS Transactions 11(4), 157, 2007). Measured with Y alone, in other stacks: −0.14 V for 0.1 nm of its oxide, and −0.22 V for 0.7 nm (Zheng et al., IEEE Transactions on Electron Devices, 2022).", "limits": "There is no silicon channel, gate metal or fixed charge, and the layer was put at the interface by hand. The potentials have no explicit long-range electrostatics. PET-MAD's energies favour large dipoles more than r²SCAN's do, so it probably exaggerates differences between layers. The slab's free faces can set its gap. The melt's height is fixed by an assumed volume for each oxide, which the added thickness mostly repeats.", "note": "This is one small glass. Its step scatters from glass to glass by 0.6 to 1.2 V, depending on the layer, so only the mean of many is a prediction. A state's shares are as the DFT code divides it among the atoms, and another division would give other shares.", "zero_of_the_shifts": "The blank only adds HfO₂ to HfO₂, which should shift nothing, yet its vacuum step lies 0.26 ± 0.05 V from that of the stack with no layer, for an unknown cause. So the zero of these shifts is unsure by about that much, and those from the blank were mostly more negative than the measured ones.", "threshold_shift_of_all_cells_V": {"mean": -0.371, "standard_error": 0.071, "cells": 128, "mean_from_the_stack_with_no_layer": -0.106}, "r2SCAN": {"vacuum_step_hafnia_less_silica_eV": -1.624, "slab_gap_eV": 3.759, "highest_filled_state_shares": {"O": 0.93, "Si": 0.01, "Hf": 0.0, "Sc": 0.04, "Y": 0.01}, "lowest_empty_state_shares": {"O": 0.4, "Si": 0.0, "Hf": 0.59, "Sc": 0.0, "Y": 0.0}, "threshold_shift_V": -0.198, "largest_force_left_eV_per_angstrom": 0.083, "dopants": {"Sc": {"effective_coordination_number": 4.41, "oxygen_bond_angstrom": 2.044, "share_of_its_oxygens_on_Si": 0.5, "share_of_its_oxygens_on_Hf": 0.3}, "Y": {"effective_coordination_number": 5.28, "oxygen_bond_angstrom": 2.261, "share_of_its_oxygens_on_Si": 0.44, "share_of_its_oxygens_on_Hf": 0.48}}, "Si_O_Si_bridges": 40, "oxygens_on_one_Si": 15, "O_O_bonds": 0}, "structure_from_the_learned_potentials": {"cell_angstrom": [10.5, 10.5, 29.0], "elements": "O O Si O O O O O O Si Si Si Si O O Si O Si O O O Si Si O O Si O O Si O O O O Si O Si Si O O Si O O O O O O O O Si O O O Si O O O O Si Si Si Si O Si Si O O O O O Si O O Hf O O Hf O Hf Hf O O O Hf Hf O O Hf O Hf O Hf O O O Hf O Hf O O O O O Hf O O O O O O O O O O O O O O O O Hf O O Hf Hf O O O Hf O O Hf Hf O O O Hf O O Hf Hf O Hf Hf Hf Sc O Y O O O O O O O Y Sc Y O Y Y O O Y O", "tags": "11001001010010001110111011101010100111100110100101100101011000010011101021212121212121112222221211111221222211121111211111121122221122221221212211111111111111111111", "positions_angstrom": [[10.15, 6.89, 15.693], [4.341, 8.444, 10.008], [0.344, 5.976, 6.276], [9.718, 9.804, 5.464], [1.701, 5.684, 17.877], [4.152, 6.838, 7.962], [7.251, 0.693, 5.348], [9.825, 6.506, 10.787], [0.529, 8.757, 7.583], [8.22, 9.3, 10.727], [0.458, 9.596, 8.955], [3.5, 6.407, 6.535], [5.59, 1.265, 14.394], [6.832, 5.11, 6.826], [0.654, 3.058, 8.007], [5.507, 4.121, 6.694], [7.234, 0.05, 9.873], [9.673, 7.837, 14.461], [7.853, 5.562, 9.193], [6.113, 8.684, 7.968], [0.972, 2.265, 10.67], [5.297, 3.364, 9.804], [8.26, 6.404, 10.51], [4.323, 5.068, 6.078], [0.574, 0.178, 12.44], [1.416, 9.451, 13.21], [4.565, 0.032, 14.758], [5.189, 3.599, 8.202], [0.248, 2.057, 9.236], [5.562, 2.706, 5.822], [7.451, 5.7, 11.742], [8.28, 10.356, 7.552], [9.165, 2.022, 9.481], [6.818, 10.139, 8.235], [4.544, 0.043, 5.432], [1.268, 1.668, 12.135], [4.349, 1.355, 11.757], [4.806, 10.314, 11.68], [9.578, 9.525, 9.898], [5.759, 1.071, 5.985], [3.595, 9.379, 7.582], [5.709, 2.458, 15.457], [6.801, 2.785, 10.03], [9.48, 6.137, 7.205], [4.934, 4.586, 10.734], [8.721, 3.647, 7.556], [3.735, 7.748, 5.573], [1.482, 8.827, 9.914], [0.486, 8.895, 5.948], [9.202, 2.12, 15.703], [7.58, 7.889, 10.278], [1.92, 6.02, 6.753], [4.563, 8.34, 8.386], [8.343, 1.668, 11.936], [1.916, 9.595, 5.504], [6.97, 0.436, 14.37], [0.292, 7.362, 5.379], [4.186, 8.821, 11.594], [7.918, 1.754, 10.437], [8.717, 0.44, 6.08], [3.476, 9.358, 5.954], [0.119, 4.393, 5.797], [10.071, 3.192, 6.791], [7.667, 5.57, 13.336], [9.642, 1.796, 6.078], [0.574, 0.648, 8.579], [2.645, 8.93, 12.272], [0.836, 2.562, 13.399], [4.394, 2.072, 10.324], [8.234, 5.179, 7.693], [8.117, 9.511, 12.286], [5.866, 0.78, 7.582], [6.713, 6.082, 22.125], [6.17, 5.475, 14.009], [4.964, 7.195, 21.834], [5.03, 4.448, 19.427], [6.712, 4.708, 23.597], [3.119, 10.188, 16.101], [1.466, 3.418, 23.225], [6.822, 3.446, 19.406], [3.215, 4.709, 23.596], [6.628, 5.941, 19.925], [8.464, 8.668, 23.221], [1.658, 4.549, 19.549], [1.467, 9.923, 21.638], [3.161, 8.271, 16.519], [3.184, 1.935, 18.309], [3.19, 0.45, 19.922], [3.213, 6.082, 22.123], [3.214, 9.958, 23.597], [10.214, 0.835, 22.121], [10.214, 4.711, 23.598], [3.214, 2.268, 23.652], [6.714, 7.518, 23.65], [1.248, 9.927, 19.496], [1.466, 4.672, 21.641], [8.341, 4.8, 19.47], [10.252, 0.744, 20.047], [9.942, 8.91, 19.035], [4.769, 3.126, 17.81], [1.51, 0.347, 17.693], [8.462, 4.673, 21.642], [8.464, 3.418, 23.225], [10.295, 5.604, 19.91], [10.214, 2.27, 23.649], [3.213, 7.517, 23.648], [4.964, 1.946, 21.835], [10.214, 7.521, 23.649], [4.932, 5.75, 17.665], [8.42, 6.285, 18.022], [9.212, 3.539, 18.107], [8.462, 9.922, 21.637], [1.728, 9.999, 14.663], [8.635, 0.898, 17.922], [7.114, 4.362, 16.567], [3.297, 5.826, 19.949], [8.464, 7.197, 21.834], [4.771, 8.046, 18.942], [1.32, 2.827, 18.554], [6.543, 7.208, 17.92], [6.642, 0.668, 20.001], [3.358, 3.3, 19.852], [10.293, 1.993, 17.375], [6.714, 0.832, 22.124], [6.464, 7.823, 16.11], [4.477, 0.288, 17.733], [10.213, 9.961, 23.591], [1.465, 8.668, 23.221], [4.964, 9.92, 21.64], [1.466, 1.949, 21.834], [8.472, 10.216, 19.485], [3.263, 7.028, 18.055], [4.965, 4.67, 21.639], [6.715, 2.268, 23.651], [6.715, 9.959, 23.596], [4.964, 8.666, 23.223], [0.697, 3.7, 16.102], [8.464, 1.949, 21.833], [3.214, 0.832, 22.125], [2.084, 3.199, 14.891], [1.464, 7.198, 21.832], [5.126, 9.919, 19.451], [10.213, 6.083, 22.125], [4.965, 3.417, 23.223], [5.361, 4.488, 15.704], [7.034, 8.955, 18.824], [6.707, 8.732, 14.13], [5.241, 1.992, 12.956], [2.824, 1.872, 16.144], [8.665, 4.464, 13.856], [1.864, 8.133, 18.996], [5.036, 7.844, 12.566], [9.074, 9.276, 14.826], [3.548, 4.489, 14.526], [6.961, 2.367, 17.417], [1.096, 7.31, 11.182], [4.332, 5.605, 12.476], [8.343, 7.061, 13.786], [9.022, 0.843, 13.812], [9.18, 4.618, 15.889], [0.395, 8.127, 13.276], [2.843, 1.436, 12.336], [10.476, 7.114, 17.993], [2.46, 6.152, 11.735]]}, "structure_after_r2SCAN": {"cell_angstrom": [10.5, 10.5, 29.0], "elements": "O O Si O O O O O O Si Si Si Si O O Si O Si O O O Si Si O O Si O O Si O O O O Si O Si Si O O Si O O O O O O O O Si O O O Si O O O O Si Si Si Si O Si Si O O O O O Si O O Hf O O Hf O Hf Hf O O O Hf Hf O O Hf O Hf O Hf O O O Hf O Hf O O O O O Hf O O O O O O O O O O O O O O O O Hf O O Hf Hf O O O Hf O O Hf Hf O O O Hf O O Hf Hf O Hf Hf Hf Sc O Y O O O O O O O Y Sc Y O Y Y O O Y O", "tags": "11001001010010001110111011101010100111100110100101100101011000010011101021212121212121112222221211111221222211121111211111121122221122221221212211111111111111111111", "positions_angstrom": [[10.315, 7.031, 15.464], [4.359, 8.458, 9.994], [0.344, 5.976, 6.276], [9.718, 9.804, 5.464], [1.924, 5.944, 17.551], [4.152, 6.838, 7.962], [7.251, 0.693, 5.348], [9.82, 6.562, 10.738], [0.529, 8.757, 7.583], [8.232, 9.352, 10.67], [0.458, 9.596, 8.955], [3.5, 6.407, 6.535], [5.762, 1.442, 14.224], [6.832, 5.11, 6.826], [0.654, 3.058, 8.007], [5.507, 4.121, 6.694], [7.25, 0.092, 9.853], [9.758, 8.001, 14.293], [7.847, 5.58, 9.178], [6.113, 8.684, 7.968], [1.084, 2.355, 10.581], [5.307, 3.396, 9.786], [8.26, 6.482, 10.443], [4.323, 5.068, 6.078], [0.663, 0.279, 12.27], [1.472, 9.564, 13.065], [4.704, 0.21, 14.505], [5.189, 3.599, 8.202], [0.271, 2.063, 9.219], [5.562, 2.706, 5.822], [7.402, 5.857, 11.675], [8.28, 10.356, 7.552], [9.195, 2.04, 9.48], [6.818, 10.139, 8.235], [4.544, 0.043, 5.432], [1.354, 1.77, 12.045], [4.409, 1.449, 11.685], [4.856, 10.41, 11.59], [9.598, 9.554, 9.879], [5.759, 1.071, 5.985], [3.595, 9.379, 7.582], [5.894, 2.626, 15.279], [6.811, 2.818, 10.007], [9.48, 6.137, 7.205], [4.945, 4.618, 10.705], [8.721, 3.647, 7.556], [3.735, 7.748, 5.573], [1.502, 8.841, 9.9], [0.486, 8.895, 5.948], [9.357, 2.385, 15.514], [7.59, 7.961, 10.179], [1.92, 6.02, 6.753], [4.563, 8.34, 8.386], [8.372, 1.735, 11.908], [1.916, 9.595, 5.504], [7.129, 0.603, 14.277], [0.292, 7.362, 5.379], [4.241, 8.917, 11.546], [7.935, 1.806, 10.418], [8.717, 0.44, 6.08], [3.476, 9.358, 5.954], [0.119, 4.393, 5.797], [10.071, 3.192, 6.791], [7.736, 5.749, 13.245], [9.642, 1.796, 6.078], [0.574, 0.648, 8.579], [2.724, 9.038, 12.194], [0.839, 2.66, 13.274], [4.38, 2.109, 10.233], [8.234, 5.179, 7.693], [8.141, 9.575, 12.219], [5.866, 0.78, 7.582], [6.946, 6.396, 21.787], [6.276, 5.652, 13.96], [5.198, 7.509, 21.496], [5.25, 4.722, 19.138], [6.945, 5.023, 23.26], [3.263, 10.401, 15.841], [1.699, 3.732, 22.888], [7.021, 3.721, 19.154], [3.448, 5.023, 23.258], [6.847, 6.226, 19.62], [8.698, 8.982, 22.883], [1.886, 4.827, 19.224], [1.7, 10.238, 21.301], [3.396, 8.478, 16.16], [3.412, 2.205, 18.014], [3.416, 0.738, 19.611], [3.446, 6.396, 21.785], [3.447, 10.273, 23.259], [10.448, 1.149, 21.783], [10.447, 5.026, 23.26], [3.448, 2.582, 23.314], [6.948, 7.832, 23.312], [1.471, 10.183, 19.191], [1.699, 4.987, 21.304], [8.559, 5.055, 19.16], [10.479, 1.043, 19.691], [10.181, 9.141, 18.805], [4.979, 3.407, 17.517], [1.713, 0.594, 17.394], [8.696, 4.987, 21.305], [8.698, 3.732, 22.887], [10.526, 5.893, 19.584], [10.448, 2.584, 23.312], [3.447, 7.832, 23.31], [5.198, 2.261, 21.497], [10.448, 7.835, 23.311], [5.149, 6.0, 17.385], [8.641, 6.519, 17.722], [9.441, 3.73, 17.911], [8.696, 10.237, 21.299], [1.78, 10.159, 14.506], [8.863, 1.069, 17.594], [7.319, 4.543, 16.396], [3.511, 6.116, 19.627], [8.697, 7.512, 21.496], [4.969, 8.318, 18.629], [1.564, 3.087, 18.265], [6.759, 7.448, 17.679], [6.873, 0.965, 19.639], [3.581, 3.581, 19.558], [10.521, 2.213, 17.151], [6.947, 1.146, 21.787], [6.646, 8.077, 15.901], [4.679, 0.537, 17.428], [10.447, 10.275, 23.253], [1.699, 8.982, 22.884], [5.197, 10.234, 21.302], [1.699, 2.264, 21.496], [8.698, 10.444, 19.17], [3.486, 7.284, 17.718], [5.198, 4.985, 21.302], [6.948, 2.582, 23.313], [6.948, 10.273, 23.258], [5.198, 8.98, 22.886], [0.897, 3.886, 15.874], [8.697, 2.263, 21.496], [3.447, 1.147, 21.788], [2.233, 3.381, 14.622], [1.697, 7.512, 21.495], [5.355, 10.182, 19.129], [10.446, 6.398, 21.788], [5.198, 3.731, 22.885], [5.5, 4.636, 15.603], [7.242, 9.193, 18.578], [6.745, 8.931, 13.937], [5.394, 2.127, 12.778], [3.026, 2.102, 15.859], [8.795, 4.659, 13.662], [2.097, 8.416, 18.631], [5.114, 7.979, 12.523], [9.274, 9.458, 14.713], [3.714, 4.652, 14.368], [7.187, 2.544, 17.202], [1.131, 7.296, 11.133], [4.462, 5.738, 12.414], [8.412, 7.242, 13.665], [9.185, 1.013, 13.748], [9.367, 4.799, 15.672], [0.458, 8.247, 13.098], [2.933, 1.609, 12.352], [10.692, 7.368, 17.694], [2.521, 6.218, 11.781]]}, "run_times": ["melt and quench of 2 cells with the learned potential PET-MAD, 64 runs (164 atoms): 2,374 to 6,176 s each on 4 vCPUs (AMD EPYC, Intel Xeon).", "r²SCAN relaxation, 128 runs (164 atoms): 116 to 1,543 s each on 16 vCPUs (AMD EPYC, Intel Xeon).", "HSE06 single point, 4 runs (164 atoms): 417 to 856 s each on 16 vCPUs (AMD EPYC, Intel Xeon)."]}